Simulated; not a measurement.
{"formula": "Mg3PN", "space_group": "R-3c", "property": "Bader charges", "method": {"name": "r²SCAN, with Bader's analysis of the density", "program": "our DFT code", "known_error": "In our tests on over 100 crystals, our DFT code's and VASP's mean charges of an element differed by 0.01 e in the median, and by about 0.3 e at most, in perchlorates, where our DFT code's match a calculation with all the electrons."}, "notes": ["A Bader charge is not an oxidation state: in a salt it's usually smaller, and in an alloy it also counts how the atoms share the space.", "Our own script averages the atoms' charges, and gives any maximum of the density on a bond between two like atoms of a non-metal or metalloid to those atoms.", "The remaining notes are on the crystal's structure and ground state.", "The gap in r²SCAN is typically 20 to 30% too narrow, by our tests."], "values": {"mean_charges_e": {"Mg": 1.67, "P": -2.48, "N": -2.53}, "mean_basin_volumes_Å3": {"Mg": 5.5, "P": 36.0, "N": 19.5}}, "structure": {"cell": {"a": 5.902, "c": 14.311}, "sites": [["Mg", "18e", 0.4481, 0, 0.25], ["P", "6a", 0, 0, 0.25], ["N", "6b", 0, 0, 0]], "relaxed_in": "r²SCAN", "starting_structure": "a calculated one from the Alexandria database"}, "ground_state": {"method": "r²SCAN", "program": "our DFT code", "energy_above_hull_meV_per_atom": 0, "magnetic_order": "none"}, "run_times": {"this_property": ["Our DFT code, r²SCAN single point with Bader charges (10 atoms, 7×7×7 k-mesh): 12 s on 4 vCPUs (AMD EPYC)."]}}